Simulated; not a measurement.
{"formula": "MnFeOTe", "space_group": "P2_1/m", "property": "plasma frequency and Fermi velocity", "method": {"name": "r²SCAN", "program": "The DFT code and BoltzTraP2 26.3.1", "known_error": "In our tests on 28 metals, its plasma frequencies missed the measured ones by 13% in the median and were mostly too high, most of all in the magnets Fe and FeSn, at 1.7 and 2.6 times the measured."}, "notes": ["BoltzTraP2 interpolated the bands from 998 irreducible k-points. The sums over the Fermi surface are at 300 K, without spin–orbit coupling. The plasma frequency is Drude's, unscreened. All electrons are taken to have one mean free path λ, which isn't calculated. Correlations that make electrons heavier are left out.", "These are the figures of the magnetic order that is given, and can change much with that order.", "The remaining notes are on the crystal's structure and ground state.", "r²SCAN can give a metal moments that are too large, or that the real one lacks, and can choose the wrong order.", "r²SCAN puts the magnetic metals Cr, Fe and Co too low in energy beside many of their compounds, so this crystal's energy above the hull may be too high."], "caution": "The crystal's structure or ground state is in some doubt; see the notes after the results.", "values": {"plasma_frequency_eV": 1.61, "rms_fermi_velocity_1e5_m_per_s": 2.62, "resistivity_times_mean_free_path_1e-16_ohm_m2": 67.6, "lowest_plasma_frequency_eV": 0.49, "highest_plasma_frequency_eV": 2.56, "resistivity_times_mean_free_path_along_best_axis_1e-16_ohm_m2": 32.7, "resistivity_times_mean_free_path_along_worst_axis_1e-16_ohm_m2": 345, "spin_polarisation_of_current_percent": -59}, "structure": {"cell": {"a": 6.141, "b": 3.906, "c": 7.015, "beta": 115.27}, "sites": [["Mn", "2e", 0.0414, 0.25, 0.1783], ["Fe", "2e", 0.5801, 0.25, 0.6313], ["O", "2e", 0.9008, 0.25, 0.8481], ["Te", "2e", 0.6506, 0.25, 0.2846]], "relaxed_in": "r²SCAN", "starting_structure": "a calculated one from the Open Quantum Materials Database"}, "ground_state": {"method": "r²SCAN", "program": "dft", "energy_above_hull_meV_per_atom": 89, "magnetic_order": "ferrimagnetic"}, "notes_on_the_results": {"notes": ["The plasma frequency is 2.56 eV along b, 1.03 at 3° from [10−1] and 0.49 at 11° from [101], with a root mean square of 1.61.", "The resistivity times λ is 32.7 × 10⁻¹⁶ Ω m² along b, 91.7 at 2° from [10−1] and 345 at 10° from [101], with a harmonic mean of 67.6.", "The mean plasma frequency is 0.73 eV for the majority spin and 1.44 eV for the minority spin, which add in squares. In these sums the two spins have 0.24 and 0.04 states per eV and atom, with root-mean-square velocities of 1.28 and 6.17 × 10⁵ m/s. With one relaxation time, the current's spin polarisation is 59%, in favour of the minority spin.", "The remaining notes are on the crystal's structure and ground state.", "The crystal's relaxation moved far from the starting structure.", "The crystal's relaxation began in space group P4/nmm with 8 atoms in the primitive cell, and didn't keep that symmetry.", "Against the structure on which the magnetic orders were first compared, the lowest one's relaxation strains the crystal by up to 28.4% and shifts atoms by up to 1.72 Å."]}, "run_times": {"this_property": ["r²SCAN single point with band energies, 6 runs (8 atoms, 616 k-points, spin-polarised): from 23 s (bands at 145 k-points) to 31 s (bands at 499 k-points) on 16 vCPUs (AMD EPYC), summing to 2.7 min.", "BoltzTraP2, band interpolation and Boltzmann transport, 3 runs (8 atoms, 5 bands): from 3 s (145 irreducible k-points) to 5 s (998 irreducible k-points) on 4 vCPUs (AMD EPYC), summing to 11 s.", "Together these used 44 vCPU-minutes."]}}